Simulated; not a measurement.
{"subject": "A step of wet etching: the Ge–Si bond of Ge(SiH₃)(OH)₂–SiH₃, attacked in water by HF, with 3 further water molecules", "context": "The cluster is a free molecule that stands for one site of SiGe, with no lattice to hold it. The etchant is met in dilute HF. Clusters and etchants are crossed systematically, so this needn't be a workable etch, and one step's rate isn't a film's etch rate.", "cluster_smiles": "[OH][Ge:1]([OH])([SiH3])[SiH3:2]", "etchant_smiles": "[FH:3]", "numbered_atoms": "1 is the centre, 2 leaves it, and 3 or an atom like it attacks. Protons on N, O, S and halogens are free to move, so the names are of the starting forms.", "total_charge": 0, "method": {"search": "A learned potential (OrbMol-v2), with a correction for the solvent that we fitted to DFT, searched at random for the complexes, intermediates and saddles, with protons passing directly or by way of the other molecules. It kept only paths on which the named etchant breaks the named bond, though a water may bind the centre too, and which leave the cluster's other bonds whole. So an attack by another of the molecules, on another bond or on a capping group may be faster. Most of that search ran on a quicker network that we taught to copy the potential, which then refined the lowest. All structures are closed shells, so no path by way of radicals, or of the solid's own electrons and holes, was searched.", "structures_and_vibrations": "B3LYP-D4 in PySCF, in a C-PCM continuum of water with SMD's radii (but at least 2 Å for metals), then converged the lowest candidates, followed each saddle downhill to both its ends by relaxations in short steps, and gave the vibrations, by differences of its forces. Its basis is def2-SVP on H to F, and def2-TZVP on heavier atoms without the main groups' f functions, with diffuse functions on N, chalcogens and halogens. Every structure, vibration and energy here is from DFT or beyond. ", "energies": "Final energies are single points by PySCF, in the def2-TZVPD basis with density fitting, in SMD's continuum of water at 25 °C, with SMD18's radii for Br and I and at least 2 Å for each metal. Elements past Kr have def2's scalar-relativistic core potentials, and there is no other relativity, no spin–orbit coupling and no counterpoise correction. The second continuum is C-PCM, with 1.2 times the van der Waals radii (1.32 Å for H, and at least 2.4 Å for metals) and no surface tensions. The values in a vacuum are on the same structures. There most ions with two or more negative charges don't bind their last electrons, which only the basis holds in. CCSD(T) is a composite estimate of its basis limit in a vacuum, with ωB97M-V's solvation energy added: Hartree–Fock in quadruple zeta, MP2's correlation extrapolated from triple and quadruple zeta (both by PySCF), and Psi4's DLPNO-CCSD(T) less its local MP2 in triple zeta, with its normal cut-offs, but for a tight one on pairs and looser ones on triples. The bases are jun-cc-pV(n+d)Z for H, B to F and Al to Cl, cc-pwCVnZ for the d block, and aug-cc-pwCVnZ less its highest diffuse shell for the heavier p block, with core potentials from Cu on. The d block's outer cores and the heavier p block's d shells are correlated, and other cores are frozen. On 14 small reactions of ours, the local approximation was 0.014 eV (0.6% of their mean size) from canonical CCSD(T) on average, and at most 0.04 eV (3%), and bound every complex a little too weakly.", "charges_and_bond_orders": "Charges, Wiberg's bond orders (both in intrinsic atomic orbitals) and frontier levels are ωB97M-V's in SMD. Atoms are numbered by their lines in that point's own structure, and angles are in degrees.", "free_energies": "A free energy adds to each method's energy the zero-point and thermal terms of a rigid rotor and harmonic oscillator, with Grimme's free-rotor entropy for soft modes, at 1 mol/L. Each state is the lowest arrangement that was found for it, with no symmetry number or entropy of conformers, so values are for one bond. Changes of conformer and of hydrogen bonds, the moves of protons away from an intermediate's centre or within the reactants' and products' complexes, and a metal's uptake of water are all taken to be fast.", "barriers_and_rates": "The barrier is the largest rise in free energy along the path, from the separate reactants, their complex, or any intermediate that is reached before that rise's top. B3LYP-D4, with estimated thermal terms, judges which minima off the path are so reached. But where such a minimum seemed deep enough to raise the barrier, and its way in lay within about 30 kJ/mol of that top, ωB97M-V at 25 °C settles it for all methods. Every method's barrier is along the path that is lowest by ωB97M-V, which needn't be its own lowest. Rates are Eyring's, with no tunnelling or recrossing. The continuum is that of pure water at 25 °C at every temperature, which is a rough stand-in for a hot or concentrated bath, and its own entropy is counted in the energy. Bringing molecules together costs a gas's entropy here, so a barrier from the separate reactants probably grows too fast with temperature, by roughly 15 kJ/mol in 100 K, and these rates give no reliable activation energy."}, "known_errors": "These calculations missed their check against measurements, in every method. On 31 measured rates of molecules in water, ωB97M-V's barriers are 13 kJ/mol (17%) off on average, which is over a hundredfold in rate. It orders 49 of 53 clearly different pairs of molecules' rates rightly, but its differences are about as far off as the measured ones are large. Against 19 etch rates of Si, Ge and their compounds, each taken as one site's barrier, it's 27 kJ/mol (30%) off, and orders only 16 of 21 clear pairs rightly, so it doesn't predict selectivities. Its 22 activation energies are 30 kJ/mol (51%) too low on average. No molecule tested an oxidation, fluoride's attack on Si, or any bond of Si or Ge but Si–O, and nothing tested HfO₂, ZrO₂, a low-k film or any III–V compound but AlN. For bonds of Ge, ωB97M-V rightly makes SiGe slower than Si in TMAH, but with a barrier 40 kJ/mol (46%) too high. That of Ge in H₂O₂ is 57 (83%) too high, which wrongly makes it slower than Si there, though it really etches far faster. In our own tests, three new searches in place of the one, with an earlier and less thorough way of following them up, moved 102 barriers by 4 kJ/mol (6%) on average, 13 of them by over 10, and by at most 26. Converging and vibrating the structures again in a triple-zeta basis on every atom moved 21 smaller cases' barriers by 1.2 kJ/mol (1.4%) on average, and by at most 4. The forces leave out the grid's response. Adding it, on a finer grid, moved 34 structures' free energies by 0.3 kJ/mol on average (0.4% of a typical barrier), and by at most 3.", "separate_reactants": {"about": "The zero of every level is the cluster alone at 1 mol/L, and the etchant together with its waters at 1 mol/L, each in the continuum.", "cluster": {"centre": "Ge2", "centre's_charge": 0.85, "centre's_neighbours": [{"atoms": "Ge2–Si5", "group": "SiH₃, which leaves", "length_ang": 2.409, "bond_order": 0.93, "charge": 0.41}, {"atoms": "Ge2–O1", "group": "OH", "length_ang": 1.83, "bond_order": 0.74, "charge": -0.89, "hydrogen_bonds_accepted": 0, "angle_from_the_leaving_atom": 109}, {"atoms": "Ge2–O3", "group": "OH", "length_ang": 1.83, "bond_order": 0.74, "charge": -0.89, "hydrogen_bonds_accepted": 0, "angle_from_the_leaving_atom": 110}, {"atoms": "Ge2–Si4", "group": "SiH₃", "length_ang": 2.398, "bond_order": 0.96, "charge": 0.44, "angle_from_the_leaving_atom": 123}], "highest_filled_eV": -9.511, "lowest_empty_eV": 0.824}, "etchant_with_its_waters": {"molecules": "HF + 3 H₂O", "highest_filled_eV": -11.694}}, "mechanism": "associative: the centre takes a new group, and the bond breaks afterwards", "lowest_path_found": [{"point": "the reactants' complex", "molecules": "GeSi₂H₈O₂ + HF + 3 H₂O", "free_energy_at_25_C_kJ_per_mol": {"ωB97M-V": 15.0, "PBE0-D3(BJ)": 10.7, "r²SCAN-D4": 9.9, "LC-ωPBE-D3(BJ)": 14.8, "CCSD(T)": 17.7, "ωB97M-V in C-PCM": 13.4}, "energy_without_thermal_terms_by_ωB97M-V_kJ_per_mol": -41.4, "centre": "Ge2", "centre's_charge": 0.81, "centre's_neighbours": [{"atoms": "Ge2–Si5", "group": "SiH₃, which leaves", "length_ang": 2.404, "bond_order": 0.95, "charge": 0.44}, {"atoms": "Ge2–O1", "group": "OH", "length_ang": 1.855, "bond_order": 0.69, "charge": -0.8, "hydrogen_bonds_accepted": 1, "angle_from_the_leaving_atom": 109}, {"atoms": "Ge2–O3", "group": "OH", "length_ang": 1.824, "bond_order": 0.76, "charge": -0.85, "hydrogen_bonds_accepted": 1, "angle_from_the_leaving_atom": 105}, {"atoms": "Ge2–Si4", "group": "SiH₃", "length_ang": 2.406, "bond_order": 0.95, "charge": 0.44, "angle_from_the_leaving_atom": 124}]}, {"point": "saddle 1", "what": "Between the two ends of its descents, Ge2–F6 forms, H18 moves from O9 to O7 and H24 moves from F6 to O9.", "unstable_mode_per_cm": "644i", "that_mode_mostly_changes": ["O9–H18", "O7–H18"], "free_energy_at_25_C_kJ_per_mol": {"ωB97M-V": 44.2, "PBE0-D3(BJ)": 42.9, "r²SCAN-D4": 34.7, "LC-ωPBE-D3(BJ)": 43.4, "CCSD(T)": 59.2, "ωB97M-V in C-PCM": 48.0}, "energy_without_thermal_terms_by_ωB97M-V_kJ_per_mol": -1.9, "note": "By ωB97M-V, with the thermal terms, it lies under a neighbouring minimum, and so is no barrier from that side.", "centre": "Ge2", "centre's_charge": 0.86, "centre's_neighbours": [{"atoms": "Ge2–Si5", "group": "SiH₃, which leaves", "length_ang": 2.387, "bond_order": 0.95, "charge": 0.44}, {"atoms": "Ge2–O1", "group": "OH", "length_ang": 1.856, "bond_order": 0.7, "charge": -0.91, "hydrogen_bonds_accepted": 0, "angle_from_the_leaving_atom": 103}, {"atoms": "Ge2–O3", "group": "OH", "length_ang": 1.86, "bond_order": 0.66, "charge": -0.83, "hydrogen_bonds_accepted": 1, "angle_from_the_leaving_atom": 110}, {"atoms": "Ge2–Si4", "group": "SiH₃", "length_ang": 2.392, "bond_order": 0.94, "charge": 0.43, "angle_from_the_leaving_atom": 124}, {"atoms": "Ge2–F6", "group": "F", "length_ang": 2.518, "bond_order": 0.12, "charge": -0.69, "hydrogen_bonds_accepted": 1, "angle_from_the_leaving_atom": 75}], "other_changing_bonds": [{"atoms": "F6–H24", "length_ang": 1.344, "bond_order": 0.25}, {"atoms": "O7–H18", "length_ang": 1.182, "bond_order": 0.45}, {"atoms": "O9–H18", "length_ang": 1.238, "bond_order": 0.4}, {"atoms": "O9–H24", "length_ang": 1.066, "bond_order": 0.59}]}, {"point": "intermediate 1", "what": "an adduct", "molecules": "GeSi₂H₈O₂F⁻ + H₃O⁺ + 2 H₂O", "free_energy_at_25_C_kJ_per_mol": {"ωB97M-V": 54.1, "PBE0-D3(BJ)": 53.8, "r²SCAN-D4": 46.0, "LC-ωPBE-D3(BJ)": 55.9, "CCSD(T)": 73.2, "ωB97M-V in C-PCM": 57.6}, "energy_without_thermal_terms_by_ωB97M-V_kJ_per_mol": -7.0, "centre": "Ge2", "centre's_charge": 0.89, "centre's_neighbours": [{"atoms": "Ge2–Si5", "group": "SiH₃, which leaves", "length_ang": 2.392, "bond_order": 0.94, "charge": 0.41}, {"atoms": "Ge2–O1", "group": "OH", "length_ang": 1.942, "bond_order": 0.55, "charge": -0.88, "hydrogen_bonds_accepted": 1, "angle_from_the_leaving_atom": 95}, {"atoms": "Ge2–O3", "group": "OH", "length_ang": 1.875, "bond_order": 0.63, "charge": -0.81, "hydrogen_bonds_accepted": 1, "angle_from_the_leaving_atom": 115}, {"atoms": "Ge2–Si4", "group": "SiH₃", "length_ang": 2.394, "bond_order": 0.94, "charge": 0.42, "angle_from_the_leaving_atom": 129}, {"atoms": "Ge2–F6", "group": "F", "length_ang": 2.049, "bond_order": 0.33, "charge": -0.73, "hydrogen_bonds_accepted": 0, "angle_from_the_leaving_atom": 85}]}, {"point": "saddle 2", "what": "Between the two ends of its descents, Ge2–Si5 breaks.", "unstable_mode_per_cm": "52i", "that_mode_mostly_changes": ["Ge2–Si5"], "free_energy_at_25_C_kJ_per_mol": {"ωB97M-V": 148.5, "PBE0-D3(BJ)": 145.5, "r²SCAN-D4": 142.8, "LC-ωPBE-D3(BJ)": 162.8, "CCSD(T)": 163.9, "ωB97M-V in C-PCM": 153.8}, "energy_without_thermal_terms_by_ωB97M-V_kJ_per_mol": 92.0, "centre": "Ge2", "centre's_charge": 1.35, "centre's_neighbours": [{"atoms": "Ge2–Si5", "group": "SiH₃, which leaves", "length_ang": 3.64, "bond_order": 0.09, "charge": -0.26}, {"atoms": "Ge2–O1", "group": "OH", "length_ang": 1.793, "bond_order": 0.77, "charge": -0.84, "hydrogen_bonds_accepted": 1, "angle_from_the_leaving_atom": 66}, {"atoms": "Ge2–O3", "group": "OH", "length_ang": 1.812, "bond_order": 0.71, "charge": -0.82, "hydrogen_bonds_accepted": 1, "angle_from_the_leaving_atom": 93}, {"atoms": "Ge2–Si4", "group": "SiH₃", "length_ang": 2.39, "bond_order": 0.91, "charge": 0.45, "angle_from_the_leaving_atom": 74}, {"atoms": "Ge2–F6", "group": "F", "length_ang": 1.795, "bond_order": 0.59, "charge": -0.6, "hydrogen_bonds_accepted": 0, "angle_from_the_leaving_atom": 162}], "other_imaginary_modes_counted_as_real_per_cm": ["25i"]}, {"point": "intermediate 2", "what": "an intermediate with the bond broken and a new group on the centre", "molecules": "GeSiH₅O₂F + SiH₃⁻ + H₃O⁺ + 2 H₂O", "free_energy_at_25_C_kJ_per_mol": {"ωB97M-V": 141.9, "PBE0-D3(BJ)": 137.2, "r²SCAN-D4": 132.8, "LC-ωPBE-D3(BJ)": 154.8, "CCSD(T)": 155.3, "ωB97M-V in C-PCM": 149.2}, "energy_without_thermal_terms_by_ωB97M-V_kJ_per_mol": 91.3, "centre": "Ge2", "centre's_charge": 1.38, "centre's_neighbours": [{"atoms": "Ge2–Si5", "group": "SiH₃, which leaves", "length_ang": 4.15, "bond_order": 0, "charge": -0.23}, {"atoms": "Ge2–O1", "group": "OH", "length_ang": 1.786, "bond_order": 0.78, "charge": -0.83, "hydrogen_bonds_accepted": 1, "angle_from_the_leaving_atom": 48}, {"atoms": "Ge2–O3", "group": "OH", "length_ang": 1.8, "bond_order": 0.75, "charge": -0.83, "hydrogen_bonds_accepted": 1, "angle_from_the_leaving_atom": 135}, {"atoms": "Ge2–Si4", "group": "SiH₃", "length_ang": 2.395, "bond_order": 0.91, "charge": 0.43, "angle_from_the_leaving_atom": 71}, {"atoms": "Ge2–F6", "group": "F", "length_ang": 1.794, "bond_order": 0.59, "charge": -0.59, "hydrogen_bonds_accepted": 0, "angle_from_the_leaving_atom": 115}], "imaginary_modes_counted_as_real_per_cm": ["17i"]}, {"point": "saddle 3", "what": "Between the two ends of its descents, H11 moves from O3 to Si5 and H22 moves from O8 to O3.", "unstable_mode_per_cm": "918i", "that_mode_mostly_changes": ["O3–H11", "Si5–H11"], "free_energy_at_25_C_kJ_per_mol": {"ωB97M-V": 139.4, "PBE0-D3(BJ)": 131.1, "r²SCAN-D4": 122.3, "LC-ωPBE-D3(BJ)": 148.1, "CCSD(T)": 151.5, "ωB97M-V in C-PCM": 143.6}, "energy_without_thermal_terms_by_ωB97M-V_kJ_per_mol": 100.4, "note": "By ωB97M-V, with the thermal terms, it lies under a neighbouring minimum, and so is no barrier from that side.", "centre": "Ge2", "centre's_charge": 1.37, "centre's_neighbours": [{"atoms": "Ge2–Si5", "group": "SiH₃, which leaves", "length_ang": 4.096, "bond_order": 0, "charge": -0.07}, {"atoms": "Ge2–O1", "group": "OH", "length_ang": 1.805, "bond_order": 0.74, "charge": -0.83, "hydrogen_bonds_accepted": 1, "angle_from_the_leaving_atom": 132}, {"atoms": "Ge2–O3", "group": "OH", "length_ang": 1.768, "bond_order": 0.83, "charge": -0.87, "hydrogen_bonds_accepted": 1, "angle_from_the_leaving_atom": 44}, {"atoms": "Ge2–Si4", "group": "SiH₃", "length_ang": 2.394, "bond_order": 0.91, "charge": 0.42, "angle_from_the_leaving_atom": 74}, {"atoms": "Ge2–F6", "group": "F", "length_ang": 1.799, "bond_order": 0.58, "charge": -0.6, "hydrogen_bonds_accepted": 0, "angle_from_the_leaving_atom": 119}], "other_changing_bonds": [{"atoms": "O3–H11", "length_ang": 1.165, "bond_order": 0.46}, {"atoms": "O3–H22", "length_ang": 1.473, "bond_order": 0.22}, {"atoms": "Si5–H11", "length_ang": 1.923, "bond_order": 0.45}, {"atoms": "O8–H22", "length_ang": 1.048, "bond_order": 0.61}], "other_imaginary_modes_counted_as_real_per_cm": ["8i"]}, {"point": "the products' complex", "molecules": "GeSiH₅O₂F + SiH₄ + 3 H₂O", "free_energy_at_25_C_kJ_per_mol": {"ωB97M-V": -25.0, "PBE0-D3(BJ)": -6.1, "r²SCAN-D4": -18.4, "LC-ωPBE-D3(BJ)": -13.9, "CCSD(T)": -17.8, "ωB97M-V in C-PCM": -24.8}, "energy_without_thermal_terms_by_ωB97M-V_kJ_per_mol": -69.7, "centre": "Ge2", "centre's_charge": 1.34, "centre's_neighbours": [{"atoms": "Ge2–Si5", "group": "SiH₄, which leaves", "length_ang": 4.143, "bond_order": 0, "charge": 0.57}, {"atoms": "Ge2–O1", "group": "OH", "length_ang": 1.779, "bond_order": 0.82, "charge": -0.88, "hydrogen_bonds_accepted": 0}, {"atoms": "Ge2–O3", "group": "OH", "length_ang": 1.775, "bond_order": 0.83, "charge": -0.88, "hydrogen_bonds_accepted": 0}, {"atoms": "Ge2–Si4", "group": "SiH₃", "length_ang": 2.39, "bond_order": 0.93, "charge": 0.46}, {"atoms": "Ge2–F6", "group": "F", "length_ang": 1.822, "bond_order": 0.55, "charge": -0.58, "hydrogen_bonds_accepted": 1}], "imaginary_modes_counted_as_real_per_cm": ["4i"]}], "barrier": {"at_25_C_kJ_per_mol": {"ωB97M-V": 148.5, "PBE0-D3(BJ)": 145.5, "r²SCAN-D4": 142.8, "LC-ωPBE-D3(BJ)": 162.8, "CCSD(T)": 163.9, "ωB97M-V in C-PCM": 153.8}, "range_over_the_methods_kJ_per_mol": 21.1, "that_range_as_percent_of_ωB97M-V's_barrier": 14, "by_ωB97M-V_it_runs": "from the separate reactants to saddle 2", "its_parts_by_ωB97M-V_kJ_per_mol": {"energy_in_a_vacuum": 106.6, "the_continuum": -14.6, "zero_point_energy": 4.8, "thermal_enthalpy": -1.3, "minus_T_times_entropy": 53.0}, "the_same_rise_by_the_structures'_B3LYP-D4_kJ_per_mol": 159.6}, "rates": [{"celsius": 25, "barrier_by_ωB97M-V_kJ_per_mol": 148.5, "log10_of_the_rate_per_second_with_1_mol_per_L_of_etchant": {"ωB97M-V": -13.2, "PBE0-D3(BJ)": -12.7, "r²SCAN-D4": -12.2, "LC-ωPBE-D3(BJ)": -15.7, "CCSD(T)": -15.9, "ωB97M-V in C-PCM": -14.2}, "log10_of_the_dilute_rate_constant_from_the_separate_reactants_by_ωB97M-V_L_per_mol_s": -13.2}, {"celsius": 80, "barrier_by_ωB97M-V_kJ_per_mol": 158.7, "log10_of_the_rate_per_second_with_1_mol_per_L_of_etchant": {"ωB97M-V": -10.6, "PBE0-D3(BJ)": -10.2, "r²SCAN-D4": -9.8, "LC-ωPBE-D3(BJ)": -12.7, "CCSD(T)": -12.9, "ωB97M-V in C-PCM": -11.4}}], "another_path": {"mechanism": "direct: no adduct of the new group was found to lie on the path", "points": ["the reactants' complex", {"point": "saddle 4", "what": "Between the two ends of its descents, Ge2–F6 forms and Ge2–Si5 breaks.", "unstable_mode_per_cm": "41i", "that_mode_mostly_changes": ["Ge2–Si5"], "free_energy_at_25_C_kJ_per_mol": {"ωB97M-V": 149.5, "PBE0-D3(BJ)": 148.3, "r²SCAN-D4": 142.6, "LC-ωPBE-D3(BJ)": 165.1, "CCSD(T)": 163.2, "ωB97M-V in C-PCM": 157.5}, "energy_without_thermal_terms_by_ωB97M-V_kJ_per_mol": 93.4, "centre": "Ge2", "centre's_charge": 1.34, "centre's_neighbours": [{"atoms": "Ge2–Si5", "group": "SiH₃, which leaves", "length_ang": 3.703, "bond_order": 0.07, "charge": -0.28}, {"atoms": "Ge2–O1", "group": "OH", "length_ang": 1.8, "bond_order": 0.75, "charge": -0.83, "hydrogen_bonds_accepted": 1, "angle_from_the_leaving_atom": 95}, {"atoms": "Ge2–O3", "group": "OH", "length_ang": 1.798, "bond_order": 0.75, "charge": -0.82, "hydrogen_bonds_accepted": 1, "angle_from_the_leaving_atom": 62}, {"atoms": "Ge2–Si4", "group": "SiH₃", "length_ang": 2.392, "bond_order": 0.91, "charge": 0.46, "angle_from_the_leaving_atom": 74}, {"atoms": "Ge2–F6", "group": "F", "length_ang": 1.808, "bond_order": 0.57, "charge": -0.57, "hydrogen_bonds_accepted": 1, "angle_from_the_leaving_atom": 157}]}, "intermediate 2", "saddle 3", "the products' complex"], "barrier_at_25_C_kJ_per_mol": {"ωB97M-V": 149.5, "PBE0-D3(BJ)": 148.3, "r²SCAN-D4": 142.6, "LC-ωPBE-D3(BJ)": 165.1, "CCSD(T)": 163.2, "ωB97M-V in C-PCM": 157.5}}, "other_minima": [{"point": "intermediate 3", "what": "an adduct", "molecules": "GeSi₂H₉O₂F + 3 H₂O", "free_energy_at_25_C_kJ_per_mol": {"ωB97M-V": 11.2, "PBE0-D3(BJ)": 19.2, "r²SCAN-D4": 14.3, "LC-ωPBE-D3(BJ)": 18.7, "CCSD(T)": 21.3, "ωB97M-V in C-PCM": 7.3}, "energy_without_thermal_terms_by_ωB97M-V_kJ_per_mol": -50.5, "centre": "Ge2", "centre's_charge": 0.89, "centre's_neighbours": [{"atoms": "Ge2–Si5", "group": "SiH₃, which leaves", "length_ang": 2.401, "bond_order": 0.94, "charge": 0.44}, {"atoms": "Ge2–O1", "group": "OH₂", "length_ang": 2.516, "bond_order": 0.17, "charge": -0.78, "hydrogen_bonds_accepted": 0, "angle_from_the_leaving_atom": 79}, {"atoms": "Ge2–O3", "group": "OH", "length_ang": 1.847, "bond_order": 0.69, "charge": -0.8, "hydrogen_bonds_accepted": 2, "angle_from_the_leaving_atom": 113}, {"atoms": "Ge2–Si4", "group": "SiH₃", "length_ang": 2.403, "bond_order": 0.94, "charge": 0.43, "angle_from_the_leaving_atom": 129}, {"atoms": "Ge2–F6", "group": "F", "length_ang": 1.857, "bond_order": 0.52, "charge": -0.64, "hydrogen_bonds_accepted": 0, "angle_from_the_leaving_atom": 101}]}], "net_reaction": {"about": "That bond's reaction with the neutral reagent, between separate molecules in the continuum with no explicit water, each at 1 mol/L but for water, which is pure. Against eight measured equilibria, ωB97M-V's net reactions are 28 kJ/mol (109%) too favourable for the four in which HF replaces a borate's OH, and 6 (47%) off on average for the rest. Against the NBS tables (Wagman et al., J. Phys. Chem. Ref. Data 11, Suppl. 2, 1982), ωB97M-V in SMD hydrates a lone HF 14 kJ/mol (43%) too weakly, and a water 4 kJ/mol (16%) too strongly, which by itself makes the side with HF too high.", "smiles": "F + [OH][Ge]([OH])([SiH3])[SiH3] >> [OH][Ge]([OH])([F])[SiH3] + [SiH4]", "free_energy_at_25_C_kJ_per_mol": {"ωB97M-V": -73.9, "PBE0-D3(BJ)": -56.6, "r²SCAN-D4": -72.8, "LC-ωPBE-D3(BJ)": -64.5, "CCSD(T)": -65.0, "ωB97M-V in C-PCM": -73.4}, "energy_without_thermal_terms_by_ωB97M-V_kJ_per_mol": -66.2}, "other_saddles_or_held_points": {"about": "These are the structures' own B3LYP-D4 energies, with no thermal terms, above the reactants' complex. None is on the paths above.", "list": [{"between": ["the reactants' complex", "intermediate 3"], "is_a_saddle": true, "energy_kJ_per_mol": 35.9, "changing_bonds_ang": ["Ge–F 2.73", "O–H 1.17", "F–H 1.33", "O–H 1.25", "O–H 1.08"]}, {"between": ["the reactants' complex", "an adduct"], "is_a_saddle": true, "energy_kJ_per_mol": 90.8, "changing_bonds_ang": ["Ge–O 2.06", "O–H 1.03", "F–H 1.12", "F–H 1.67", "O–H 1.23", "O–H 1.06", "O–H 1.52", "O–H 1.44"]}, {"between": ["intermediate 2", "a side reaction's product"], "is_a_saddle": true, "energy_kJ_per_mol": 153.2, "changing_bonds_ang": ["Ge–Si 3.60"]}, {"between": ["the products' complex", "a side reaction's product"], "is_a_saddle": true, "energy_kJ_per_mol": 163.4, "changing_bonds_ang": ["O–H 1.18", "Si–H 2.24", "O–H 1.24", "O–H 1.03"]}, {"between": ["the products' complex", "intermediate 1"], "is_a_saddle": true, "energy_kJ_per_mol": 163.6, "changing_bonds_ang": ["Ge–Si 3.34"]}, {"between": ["an intermediate with the bond broken and a new group on the centre", "a side reaction's product"], "is_a_saddle": false, "energy_kJ_per_mol": 171.1, "changing_bonds_ang": ["Ge–Si 3.91"]}]}, "starts_in_the_search": 8630, "series": ["Ge–SiH₃, with OH or SiH₃ on the centre, in which what changes is the number of SiH₃ groups on the centre", "Ge(SiH₃)–SiH₃, with H or OH on the centre, in which what changes is the number of OH groups on the centre", "Ge(SiH₃)–SiH₃, with OH or F on the centre, in which what changes is the number of F groups on the centre", "M(OH)₂ with two M′H₃ groups, one of which leaves, in which what changes is the elements M and M′", "Ge(SiH₃)(OH)₂–SiH₃ with each etchant"], "structures_ang": {"the separate cluster": ["O -0.869 -1.745 0.795", "Ge -0.064 -0.153 0.389", "O 0.074 0.758 1.970", "Si 2.197 -0.765 -0.128", "Si -1.464 1.079 -1.136", "H -1.830 -1.659 0.901", "H -0.764 1.171 2.234", "H 2.761 -1.532 1.010", "H 2.994 0.466 -0.354", "H 2.204 -1.599 -1.355", "H -0.835 2.392 -1.423", "H -1.609 0.303 -2.392", "H -2.795 1.282 -0.510"], "the reactants' complex": ["O -1.236 0.814 -0.123", "Ge -0.115 -0.263 0.889", "O 1.407 -0.379 -0.109", "Si 0.277 1.032 2.878", "Si -1.013 -2.494 0.913", "F -0.358 2.971 -0.703", "O 2.289 2.205 -0.426", "O 0.783 -1.263 -2.620", "O -1.819 -0.477 -2.391", "H -0.757 2.046 -0.460", "H 1.824 0.515 -0.209", "H 1.343 0.367 3.666", "H 0.701 2.399 2.491", "H -0.978 1.089 3.668", "H -2.428 -2.429 1.353", "H -0.921 -3.071 -0.449", "H -0.222 -3.306 1.868", "H 2.656 2.579 0.390", "H -1.530 0.353 -0.961", "H 1.397 2.606 -0.508", "H 0.931 -2.220 -2.645", "H 1.076 -0.980 -1.717", "H -0.912 -0.851 -2.542", "H -2.394 -1.245 -2.254"], "saddle 1": ["O 0.096 -2.978 -0.834", "Ge -0.531 -1.232 -0.835", "O -0.827 -1.022 0.988", "Si -2.634 -1.187 -1.974", "Si 1.393 0.012 -1.509", "F -1.280 1.171 -0.926", "O 0.182 0.953 2.345", "O 2.855 0.862 2.342", "O -0.587 2.668 0.829", "H -0.622 -3.626 -0.760", "H -0.737 -1.881 1.431", "H -2.515 -0.390 -3.220", "H -3.046 -2.569 -2.346", "H -3.677 -0.609 -1.094", "H 1.129 0.653 -2.821", "H 1.722 1.045 -0.499", "H 2.565 -0.893 -1.657", "H -0.148 1.842 1.639", "H 1.180 0.895 2.343", "H -0.162 0.134 1.857", "H 3.215 0.058 2.750", "H 3.175 0.837 1.426", "H 0.150 3.211 0.506", "H -0.895 2.048 0.018"], "intermediate 1": ["O -1.670 0.308 -1.086", "Ge -1.090 -0.484 0.590", "O 0.102 -1.601 -0.332", "Si -3.111 -1.580 1.256", "Si -0.117 1.520 1.460", "F -0.280 -1.387 2.241", "O 3.679 0.585 -0.175", "O 0.214 1.451 -2.498", "O 1.806 -0.371 -1.720", "H -2.161 -0.314 -1.645", "H 0.535 -2.156 0.339", "H -4.228 -1.343 0.302", "H -3.523 -1.083 2.594", "H -2.868 -3.044 1.345", "H -0.723 1.827 2.782", "H -0.310 2.695 0.569", "H 1.341 1.307 1.653", "H 4.355 -0.077 0.044", "H 3.302 0.847 0.681", "H -0.565 1.075 -1.974", "H 0.392 2.324 -2.115", "H 1.250 0.430 -2.069", "H 2.533 -0.010 -1.113", "H 1.135 -0.917 -1.129"], "saddle 2": ["O 0.857 -0.477 1.650", "Ge 0.282 -1.792 0.574", "O 0.811 -1.292 -1.086", "Si -1.894 -2.758 0.787", "Si -2.022 1.011 0.867", "F 1.537 -3.013 0.969", "O -0.008 2.714 -1.748", "O 2.843 1.189 0.824", "O 1.896 1.004 -1.529", "H 0.076 0.148 1.659", "H 0.442 -1.826 -1.808", "H -2.367 -2.443 2.151", "H -1.755 -4.222 0.590", "H -2.739 -2.157 -0.264", "H -2.214 2.361 1.546", "H -3.465 0.537 0.952", "H -2.097 1.525 -0.576", "H -0.251 2.901 -2.669", "H -0.809 2.318 -1.346", "H 2.348 1.153 -0.609", "H 2.209 0.537 1.221", "H 3.724 0.793 0.919", "H 1.450 0.095 -1.439", "H 1.146 1.696 -1.634"], "intermediate 2": ["O 1.040 0.018 1.068", "Ge 0.637 -1.719 0.966", "O 1.684 -2.271 -0.390", "Si -1.674 -2.345 0.973", "Si -1.663 1.648 1.737", "F 1.466 -2.418 2.394", "O -0.325 2.741 -1.529", "O 2.002 -0.689 -2.595", "O 1.767 1.318 -1.032", "H 0.194 0.551 1.355", "H 1.587 -3.220 -0.575", "H -2.190 -2.073 2.330", "H -1.730 -3.789 0.644", "H -2.339 -1.525 -0.062", "H -3.032 1.007 1.900", "H -2.046 2.595 0.593", "H -1.767 2.672 2.858", "H -0.916 2.666 -0.750", "H -0.141 3.691 -1.615", "H 1.853 0.585 -1.750", "H 1.855 -1.356 -1.879", "H 1.260 -0.799 -3.210", "H 0.957 1.902 -1.256", "H 1.522 0.810 -0.175"], "saddle 3": ["O 1.758 -2.105 -0.434", "Ge -0.042 -1.978 -0.509", "O -0.464 -0.925 0.847", "Si -1.034 -1.528 -2.641", "Si -2.576 1.188 0.071", "F -0.547 -3.617 0.032", "O 0.407 2.919 1.492", "O 1.240 0.513 2.021", "O 3.310 -0.160 0.659", "H -0.481 2.829 1.094", "H -1.291 -0.160 0.553", "H -0.660 -0.145 -3.008", "H -2.497 -1.679 -2.478", "H -0.489 -2.512 -3.603", "H -2.105 2.617 0.311", "H -3.025 1.323 -1.368", "H -3.910 1.250 0.782", "H 2.832 -0.870 0.161", "H 0.940 1.468 1.838", "H 2.134 -2.624 -1.165", "H 2.114 0.345 1.514", "H 0.537 -0.111 1.557", "H 0.274 3.468 2.282", "H 3.576 0.492 -0.009"], "the products' complex": ["O 0.479 0.529 -1.353", "Ge -0.456 -0.917 -0.909", "O -0.553 -1.139 0.850", "Si 0.110 -2.896 -2.123", "Si 2.920 -1.004 1.491", "F -2.162 -0.455 -1.352", "O -3.032 2.142 -0.883", "O -0.471 1.167 2.275", "O -0.530 2.686 0.002", "H 0.187 1.345 -0.871", "H -0.519 -0.292 1.374", "H -0.207 -2.641 -3.546", "H 1.553 -3.149 -1.922", "H -0.718 -3.990 -1.569", "H 2.261 -1.825 2.535", "H 2.631 -1.569 0.151", "H 4.387 -1.014 1.717", "H -2.844 1.196 -1.049", "H -3.706 2.145 -0.186", "H -1.472 2.635 -0.306", "H 0.397 1.230 2.703", "H 2.425 0.392 1.564", "H -0.242 3.602 -0.130", "H -0.439 1.821 1.536"], "saddle 4": ["O -0.009 1.121 -1.295", "Ge -0.913 -0.230 -0.521", "O 0.164 -0.772 0.813", "Si -3.265 0.004 -0.154", "Si -1.253 1.467 2.753", "F -0.591 -1.588 -1.670", "O 2.619 -0.986 0.070", "O 2.706 1.244 -1.165", "O 2.017 -2.595 -1.846", "H -0.528 1.626 -1.942", "H -0.121 -0.186 1.590", "H -3.953 -0.355 -1.416", "H -3.499 1.416 0.210", "H -3.605 -0.932 0.938", "H -0.520 1.778 4.052", "H -2.656 1.340 3.330", "H -1.370 2.895 2.235", "H 2.763 -0.078 -0.402", "H 1.687 -0.901 0.484", "H 2.990 1.996 -0.621", "H 1.725 1.332 -1.253", "H 2.064 -3.539 -1.624", "H 2.485 -1.673 -0.678", "H 1.062 -2.385 -1.887"], "intermediate 3": ["O -0.655 1.155 -0.774", "Ge -0.616 -0.307 1.274", "O 1.204 -0.125 1.016", "Si -1.597 -1.985 -0.139", "Si -1.628 1.681 2.162", "F -0.421 -1.335 2.808", "O 2.218 -1.259 -1.270", "O 0.257 -0.291 -2.906", "O 1.775 2.361 -0.023", "H 0.114 1.755 -0.656", "H 1.679 -0.428 1.808", "H -0.517 -2.833 -0.700", "H -2.379 -1.359 -1.230", "H -2.490 -2.809 0.712", "H -1.800 1.539 3.629", "H -2.952 1.862 1.519", "H -0.755 2.841 1.865", "H -0.424 0.635 -1.585", "H 1.878 -0.899 -0.414", "H 2.211 -2.222 -1.158", "H 0.976 -0.739 -2.392", "H -0.296 -1.006 -3.256", "H 2.461 2.287 -0.704", "H 1.755 1.479 0.416"]}, "run_times": ["search by a learned potential (OrbMol-v2) plus a model of solvation (24 atoms): 783 s on 32 vCPUs (AMD EPYC).", "convergence of saddles, with the descents to their ends, by B3LYP-D4 in C-PCM water, in PySCF, 12 runs (24 atoms): 241 to 2,173 s each on 8 vCPUs (AMD EPYC).", "relaxation of the lowest candidates by B3LYP-D4 in C-PCM water, in PySCF, 6 runs (24 atoms): 147 to 551 s each on 8 vCPUs (AMD EPYC).", "vibrations by B3LYP-D4 in C-PCM water, in PySCF, 10 runs (13 to 24 atoms): 110 to 839 s each on 16 vCPUs (AMD EPYC, Intel Xeon).", "search by a learned potential (OrbMol-v2) plus a model of solvation, 2 runs (11 to 13 atoms): 35 to 238 s each on 16 vCPUs (AMD EPYC).", "relaxation of the lowest candidates by B3LYP-D4 in C-PCM water, in PySCF, 5 runs (2 to 13 atoms): 12 to 128 s each on 4 vCPUs (AMD EPYC, Intel Xeon).", "vibrations by B3LYP-D4 in C-PCM water, in PySCF, 4 runs (2 to 11 atoms): 7 to 150 s each on 4 vCPUs (AMD EPYC).", "search by a learned potential (OrbMol-v2) plus a model of solvation, 3 runs (2 to 10 atoms): 11 to 65 s each on 4 vCPUs (AMD EPYC).", "def2-TZVPD single points in PySCF, in four functionals in SMD water, and in ωB97M-V also in C-PCM and a vacuum, 14 runs (2 to 24 atoms): 11 to 658 s each on 4 vCPUs (AMD EPYC)."]}